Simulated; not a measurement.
{"formula": "Dy3NiAlS7", "space_group": "P6_3", "property": "effective masses", "method": {"name": "r²SCAN without spin–orbit coupling or phonons, as the bare bands' conductivity masses, averaged over each edge's carriers at 300 K", "program": "Our DFT code and BoltzTraP2 26.3.1", "known_error": "We have no test on magnets or on bands as narrow as its electrons', whose masses depend strongly on the functional, and whose real carriers often hop as small polarons."}, "notes": ["A carrier's mass is the harmonic mean over directions.", "The distance to the next band is the least at one k-point, among the states within 0.1 eV of the edge.", "Real 4f levels, which are left out, can lie within the gap, and then take the place of a band edge.", "The moments are held in their order, which a real crystal may have lost at 300 K. Another order, even of nearly the same energy, can halve or double a heavy mass.", "Coordinates of k are in the reciprocal axes of the conventional cell.", "The remaining notes are on the crystal's structure and ground state.", "Dy is calculated as trivalent, with its 4f electrons held in the core, so their moment and levels are left out. Its PAW file is pslibrary's, regenerated with an added f projector that was set by agreement with VASP.", "r²SCAN can choose the wrong magnetic order, or give one to a crystal that really has none."], "caution": "Some of these results are doubtful; see the notes after them.", "values": {"electron_mass_mₑ": 6.0, "electron_masses_by_direction_mₑ": {"in the ab plane": 6.9, "along c": 4.8}, "electron_density_of_states_mass_mₑ": 6.4, "effective_density_of_conduction_states_at_300_K_per_cm3": 4.1e+20, "conduction_bottom_at": "L", "distance_to_the_next_conduction_band_of_its_spin_eV": 0.0, "hole_mass_mₑ": 2.3, "hole_masses_by_direction_mₑ": {"in the ab plane": 1.9, "along c": 3.7}, "hole_density_of_states_mass_mₑ": 6.2, "effective_density_of_valence_states_at_300_K_per_cm3": 3.9e+20, "valence_top_at": "near k = (0.19, 0.02, 0.31)", "distance_to_the_next_valence_band_of_its_spin_eV": 0.0}, "structure": {"cell": {"a": 9.545, "c": 6.142}, "sites": [["Dy", "6c", 0.156, 0.3768, 0], ["Ni", "2a", 0, 0, 0.3336], ["Al", "2b", "1/3", "2/3", 0.4254], ["S", "2b", "1/3", "2/3", 0.788], ["S", "6c", 0.0897, 0.5679, 0.2713], ["S", "6c", 0.101, 0.2322, 0.594]], "relaxed_in": "r²SCAN", "starting_structure": "a calculated one from the Materials Project"}, "ground_state": {"method": "r²SCAN", "program": "our DFT code", "energy_above_hull_meV_per_atom": 1, "magnetic_order_without_4f_moments": "antiferromagnetic"}, "notes_on_the_results": {"notes": ["The valence band comes within 0.02 eV of its top at a point near k = (0.2, 0.03, 0.33) too.", "HSE06 puts the valence top near k = (0, 0, 0.25), so the holes' masses may differ from these.", "The gap of these bands, 1.60 eV, is well under HSE06's, 2.89, but HSE06 can overstate the gaps of such compounds, so either may be the nearer.", "The remaining notes are on the crystal's structure and ground state.", "Without a U, the gap in r²SCAN of a compound with moments on an open d shell can be several times too narrow."]}, "run_times": {"this_property": ["Our DFT code, r²SCAN single point with band energies, 6 runs (24 atoms, 96 k-points, spin-polarised): from 34 s (bands at 1 k-point) to 3.2 min (bands at 320 k-points) on 16 vCPUs (AMD EPYC), summing to 12 min.", "BoltzTraP2, band interpolation and Boltzmann transport (24 atoms, 12 bands, 510 irreducible k-points): 5 s on 4 vCPUs (Intel Xeon).", "Together these used 3.2 vCPU-hours."]}}